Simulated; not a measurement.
{"formula": "Ti3CrC2As2", "space_group": "P3m1", "property": "surface energy and work function", "of": {"face": "(1 0 -1 0)", "terminations": ["As (out of TiCrAs), with 2 Ti (out of Ti2As) at 0.93 Å and 2 C at 1.85 Å beneath it as cut", "As (out of Ti2As), with TiCr (out of TiCrAs) at 0.93 Å and 2 C at 1.86 Å beneath it as cut"]}, "method": {"name": "r²SCAN on a slab", "program": "dft", "known_error": "In our r²SCAN tests on four faces of Fe and Ni, work functions were 0.25 to 1.0 eV too low, and Fe's mean surface energy matched measurement; other magnets' are untested."}, "notes": ["The slab was started in the crystal's magnetic order, and no other was tried at the face.", "The surface stress is rough: in our test on one face of a metal, it went from 0.8 to 1.9 N/m with the mesh and the thickness.", "The moments are sizes, for each element's outermost atoms, however deep those lie. Each is within a sphere whose radius is about 0.4 of its atom's shortest bond, so a change in that bond at the face changes the value by that alone.", "The cut isn't flat, but goes round some atoms.", "The cut breaks 21.5 Ti–Ti (2.92 to 3.22 Å), 8.1 Ti–As (2.60 to 2.63 Å), 8.1 Ti–C (2.15 to 2.17 Å), 5.4 Ti–Cr (2.81 to 2.86 Å), 2.7 Cr–As (2.49 Å) and 2.7 Cr–C (2.13 Å) bonds per nm², for the two new faces together.", "The slab's two sides differ, so its energy and stress are their means, and any pair of numbers is in the order of the terminations.", "The slab is bare and stoichiometric. A learned potential (PET-OMat) chose its cut and starting positions, from which r²SCAN relaxed it, with its middle held. A reconstruction may have been missed, and no other thickness was tried.", "The remaining notes are on the crystal's structure and ground state.", "r²SCAN puts the magnetic metals Cr, Fe and Co too low in energy beside many of their compounds, so one that has been made can seem unstable, most of all where that element is among its competing phases.", "A non-collinear magnetic order, of which none was calculated, may be lower.", "r²SCAN can give a metal moments that are too large, or that the real one lacks, and can choose the wrong order."], "caution": "The crystal's structure or ground state is in some doubt; see the notes after the results.", "structure": {"cell": {"a": 3.203, "c": 11.626}, "sites": [["Ti", "1a", 0, 0, 0], ["Ti", "1a", 0, 0, 0.3146], ["Ti", "1b", "1/3", "2/3", 0.5097], ["Cr", "1b", "1/3", "2/3", 0.8154], ["C", "1c", "2/3", "1/3", 0.4124], ["C", "1c", "2/3", "1/3", 0.9072], ["As", "1a", 0, 0, 0.6709], ["As", "1b", "1/3", "2/3", 0.1571]], "relaxed_in": "r²SCAN", "starting_structure": "a calculated one from the Open Quantum Materials Database", "slab": {"atoms": 64, "thickness_A": 11.1, "surface_cell": {"a": 6.4, "b": 11.63, "gamma": 90.0}}}, "values": {"mean_surface_energy_J_per_m2": 1.63, "work_function_eV": [4.59, 4.71], "mean_tensile_surface_stress_averaged_over_directions_N_per_m": 2.8, "outer_atoms_move_out_from_slab_middle_A": [{"As": 0.3}, {"As": 0.25}], "moment_within_spheres_of_topmost_atoms_μB": [{"Cr": 2.28}, {"Cr": 2.52}], "their_moment_within_spheres_in_the_crystal_μB": [{"Cr": 1.98}, {"Cr": 1.98}]}, "ground_state": {"method": "r²SCAN", "program": "dft", "energy_above_hull_meV_per_atom": 66, "magnetic_order": "antiferromagnetic"}, "notes_on_the_results": {"notes": ["The remaining notes are on the crystal's structure and ground state.", "In its magnetic order, a distortion shifts atoms by up to 0.06 Å, which is averaged out in the structure that is given."]}, "run_times": {"this_property": ["The learned potential PET-OMat, first guess at the structure, which DFT may not use (32 atoms): 12 s on 4 vCPUs (AMD EPYC).", "The learned potential PET-OMat, screening and relaxations of candidate slabs, 3 runs (at most 96 atoms): from 46 s (1 face) to 2.1 min (5 faces) on 16 vCPUs (AMD EPYC), summing to 4.0 min.", "r²SCAN relaxation in a fixed cell, 5 runs (spin-polarised, cell with vacuum): from 3.2 min (32 atoms, 42 k-points, 6 steps) to 27 min (96 atoms, 18 k-points, 8 steps) on 16 vCPUs, summing to 62 min.", "r²SCAN single point, 9 runs (spin-polarised): from 98 s (32 atoms, 540 k-points) to 52 min (96 atoms, 45 k-points, cell with vacuum) on 16 vCPUs, summing to 2.0 h.", "Together these used 49 vCPU-hours.", "These runs were for 5 cuts of its faces together."]}}